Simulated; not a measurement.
{"formula": "ScPt9Ga2", "space_group": "P4/mmm", "property": "plasma frequency and Fermi velocity", "method": {"name": "r²SCAN", "program": "The DFT code and BoltzTraP2 26.3.1", "known_error": "In our tests on 28 metals, its plasma frequencies missed the measured ones by 13% in the median and were mostly too high, most of all in the magnets Fe and FeSn, at 1.7 and 2.6 times the measured."}, "notes": ["BoltzTraP2 interpolated the bands from 1800 irreducible k-points. The sums over the Fermi surface are at 300 K, without spin–orbit coupling. The plasma frequency is Drude's, unscreened. All electrons are taken to have one mean free path λ, which isn't calculated. Correlations that make electrons heavier are left out."], "structure": {"cell": {"a": 3.937, "c": 11.773}, "sites": [["Sc", "1a", 0, 0, 0], ["Pt", "1c", 0.5, 0.5, 0], ["Pt", "2e", 0, 0.5, 0.5], ["Pt", "2h", 0.5, 0.5, 0.3355], ["Pt", "4i", 0, 0.5, 0.1706], ["Ga", "2g", 0, 0, 0.3372]], "relaxed_in": "r²SCAN", "starting_structure": "a calculated one from the Alexandria database"}, "values": {"plasma_frequency_eV": 4.0, "rms_fermi_velocity_1e5_m_per_s": 3.78, "resistivity_times_mean_free_path_1e-16_ohm_m2": 12.5, "lowest_plasma_frequency_eV": 3.44, "highest_plasma_frequency_eV": 4.25, "resistivity_times_mean_free_path_along_best_axis_1e-16_ohm_m2": 11.2, "resistivity_times_mean_free_path_along_worst_axis_1e-16_ohm_m2": 16.2}, "ground_state": {"method": "r²SCAN", "program": "dft", "energy_above_hull_meV_per_atom": 7, "magnetic_order": "none"}, "notes_on_the_results": {"notes": ["The plasma frequency is 4.25 eV in the ab plane and 3.44 along c, with a root mean square of 4.00. On their own k-mesh, these sums have 0.65 states per eV and atom at the Fermi level.", "The resistivity times λ is 11.2 × 10⁻¹⁶ Ω m² in the ab plane and 16.2 along c, with a harmonic mean of 12.5."]}, "run_times": {"this_property": ["r²SCAN single point with band energies (12 atoms, 256 k-points, bands at 56 k-points): 33 s on 4 vCPUs (Intel Xeon).", "r²SCAN single point with band energies, 9 runs (12 atoms, 256 k-points): from 13 s (bands at 126 k-points) to 43 s (bands at 900 k-points) on 16 vCPUs, summing to 4.0 min.", "BoltzTraP2, band interpolation and Boltzmann transport, 5 runs (12 atoms, 9 bands): from 5 s (56 irreducible k-points) to 24 s (1,800 irreducible k-points) on 4 vCPUs (AMD EPYC), summing to 46 s.", "Together these used 68 vCPU-minutes."]}}